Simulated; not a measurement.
{"formula": "Ti2Pd3Al", "space_group": "Cmmm", "property": "Bader charges", "method": {"name": "r²SCAN, with Bader's analysis of the density", "program": "our DFT code", "known_error": "In our tests on over 100 crystals, our DFT code's and VASP's mean charges of an element differed by 0.01 e in the median, and by about 0.3 e at most, in perchlorates, where our DFT code's match a calculation with all the electrons."}, "notes": ["Sites are numbered by element in the order of the structure's list, and are given only where an element's atoms differ by 0.05 e or more.", "A Bader charge is not an oxidation state: in a salt it's usually smaller, and in an alloy it also counts how the atoms share the space.", "Our own script averages the atoms' charges, and gives any maximum of the density on a bond between two like atoms of a non-metal or metalloid to those atoms.", "Electrons between the atoms, as in an electride, count as an atom's unless the density has a maximum there.", "The remaining notes are on the crystal's structure and ground state.", "r²SCAN can give a metal moments that are too large, or that the real one lacks, and can choose the wrong order."], "values": {"mean_charges_e": {"Ti": 1.31, "Pd": -1.5, "Al": 1.89}, "charges_of_unlike_sites_e": {"Pd1": -1.22, "Pd2": -1.64}, "mean_basin_volumes_Å3": {"Ti": 10.9, "Pd": 21.0, "Al": 6.1}}, "structure": {"cell": {"a": 4.481, "b": 14.121, "c": 2.878}, "sites": [["Ti", "4i", 0, 0.3191, 0], ["Pd", "2c", 0.5, 0, 0.5], ["Pd", "4j", 0, 0.1452, 0.5], ["Al", "2a", 0, 0, 0]], "relaxed_in": "r²SCAN", "starting_structure": "a calculated one from the Alexandria database"}, "ground_state": {"method": "r²SCAN", "program": "our DFT code", "energy_above_hull_meV_per_atom": 31, "magnetic_order": "antiferromagnetic"}, "run_times": {"this_property": ["Our DFT code, r²SCAN single point with Bader charges (12 atoms, 504 k-points, spin-polarised): 47 s on 16 vCPUs (Intel Xeon)."]}}